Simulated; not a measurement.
{"formula": "Zn(AsF6)2", "space_group": "P-1", "property": "refractive index and optical absorption", "method": {"name": "r²SCAN+rVV10 by independent particles, moved to HSE06's gap, without excitons, local fields, phonons or spin–orbit coupling", "program": "dft", "known_error": "In our tests on 54 crystals with direct gaps over 1.2 eV, it missed the refractive index measured below the gap by 3% on average, while Abbe numbers were about a quarter too high, and absorption near the edge was often only half the measured."}, "notes": ["Local fields would lower the index and the absorption most for light polarised perpendicular to its layers. In our tests on four layered semiconductors, that index less the one within the layers was 0.2 to 0.6 too high, so a large birefringence may be half the real one, and a small one many times too small or of the wrong sign.", "The onsets rest on HSE06's gap, which is too narrow in such halides, and leave out excitons, which lower a real edge and so take back part of that error. In our tests on five, that gap lay from 1.5 eV under the measured edge of absorption to 0.3 above it.", "Coordinates of k are in the reciprocal axes of the conventional cell.", "The remaining notes are on the crystal's structure and ground state.", "The gap of a halide in r²SCAN+rVV10 is typically 25 to 35% too narrow, by our tests."], "values": {"refractive_index_at_long_wavelengths": 1.47, "electronic_permittivity": 2.18, "refractive_index_at_589_nm": 1.48, "birefringence_at_long_wavelengths": 0.003, "birefringence_at_589_nm": 0.003, "abbe_number": 88, "onset_of_direct_absorption_at_1_per_μm_eV": 7.31, "onset_above_band_gap_eV": 0.27, "onset_of_direct_absorption_at_10_per_μm_eV": 7.91, "direct_absorption_at_589_nm_per_μm": 0, "efficiency_of_an_ideal_solar_cell_0.5_μm_thick_by_direct_absorption_percent": 0.0}, "structure": {"cell": {"a": 4.804, "b": 5.192, "c": 8.325, "alpha": 74.56, "beta": 89.83, "gamma": 62.46}, "sites": [["Zn", "1a", 0, 0, 0], ["As", "2i", 0.2598, 0.5072, 0.7388], ["F", "2i", 0.0206, 0.2723, 0.4304], ["F", "2i", 0.0051, 0.7221, 0.8674], ["F", "2i", 0.0758, 0.2701, 0.7987], ["F", "2i", 0.437, 0.7295, 0.7132], ["F", "2i", 0.4753, 0.7338, 0.0648], ["F", "2i", 0.4846, 0.736, 0.3586]], "relaxed_in": "r²SCAN+rVV10", "starting_structure": "a guess, made by putting other elements into another crystal's structure, and relaxing or resizing it with learned potentials"}, "ground_state": {"method": "r²SCAN+rVV10", "program": "dft", "energy_above_hull_meV_per_atom": 0, "magnetic_order": "none"}, "notes_on_the_results": {"notes": ["Every transition is moved up by 1.64 eV, which makes the least direct gap 7.14 eV, as in HSE06. The band gap in HSE06 is 7.03 eV, and without phonons nothing is absorbed between the two.", "The transition across r²SCAN+rVV10's least direct gap, at a point near k = (0, 0, 0.08), is weak: its Kane energy 2|p|²/m is 0.10 eV, as a mean over polarisations. The first transition at that point whose mean Kane energy is 1 eV or more lies 0.43 eV higher.", "Some polarisation reaches 1 per μm at 7.25 eV, and at 7.45 eV all of them do, a spread of 0.20 eV. The first polarisation lies nearly perpendicular to the ac plane and the last at 28° from c, 72° apart.", "Up to 14 eV, the mean ε₂, smoothed, has peaks of 1.4 at 9.1 eV, 0.52 at 10.9 eV and 3.5 at 13.6 eV."]}, "run_times": {"this_property": ["HSE06 single point with band energies (15 atoms, 32 k-points, bands at 2 k-points): 12 s on 16 vCPUs (AMD EPYC).", "r²SCAN+rVV10 single point with independent-particle optics, 2 runs (15 atoms, 108 k-points): 8 s (1 k-point for the optics, 27 empty bands) and 73 s (41 empty bands) on 16 vCPUs (AMD EPYC).", "Together these used 25 vCPU-minutes."]}}